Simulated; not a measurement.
{"formula": "YPd3S4", "space_group": "Pm-3n", "property": "Raman spectrum", "method": {"name": "harmonic modes at Γ, from force constants by perturbation theory in r²SCAN", "program": "The DFT code, with our own scripts for the modes and their symmetries", "known_error": "In our tests on 8 metals, half of 23 measured Raman lines were met within 2.1%, but three were 13 to 15% off."}, "notes": ["Only a few kinds of bond are examined in naming a mode's motion, so it may also stretch others.", "The lines' areas aren't calculated.", "The k-points can move a metal's low modes far: in our tests a denser mesh raised one by half in one metal, and made a large imaginary one real in another."], "caution": "Some of these results are doubtful; see the notes after them.", "values": {"lines_allowed_by_symmetry": 4, "strongest_line_cm-1": null, "strongest_line_percent_of_area": null, "strongest_line_efficiency_1e-9_per_cm_per_sr": null, "total_efficiency_1e-9_per_cm_per_sr": null, "lines": [{"frequency_cm-1": 69, "symmetry": "Eg", "kinetic_energy_and_motion": "Pd 99%"}, {"frequency_cm-1": 141, "symmetry": "T2g", "kinetic_energy_and_motion": "Pd 82%, S 18%"}, {"frequency_cm-1": 318, "symmetry": "T2g", "kinetic_energy_and_motion": "S 82%, Pd 18%; stretches Pd–S"}, {"frequency_cm-1": 370, "symmetry": "Eg", "kinetic_energy_and_motion": "S 99%; stretches Pd–S"}], "optical_modes_by_where_symmetry_allows_them": {"Raman": "2Eg + 2T2g", "infrared": "4T1u", "neither Raman nor infrared": "2A2g + A2u + Eu + 3T1g + 3T2u"}}, "structure": {"cell": {"a": 6.672}, "sites": [["Y", "2a", 0, 0, 0], ["Pd", "6c", 0.25, 0, 0.5], ["S", "8e", 0.25, 0.25, 0.25]], "relaxed_in": "r²SCAN", "starting_structure": "a calculated one from the Materials Project"}, "ground_state": {"method": "r²SCAN", "program": "dft", "energy_above_hull_meV_per_atom": 4, "magnetic_order": "none"}, "notes_on_the_results": {"notes": ["In r²SCAN the crystal has no gap, so any laser would be in resonance.", "A separate calculation of its harmonic spectrum, by frozen waves, found no imaginary mode at its own wavevectors."]}, "run_times": {"this_property": ["r²SCAN DFPT Γ-point phonons with their ground state (16 atoms, 500 k-points): 21 min on 16 vCPUs (AMD EPYC)."]}}